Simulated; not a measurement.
{"formula": "Ag5ZnSb", "space_group": "P4/mmm", "property": "optical response and colour of a metal", "method": {"name": "r²SCAN", "program": "dft", "known_error": "In our tests on 21 metals, its reflectance near 633 nm missed the measured one by 4 percentage points in the median, but by 19 to 28 in copper, TiN and AuAl₂, and in an earlier test by 38 in VN."}, "notes": ["The spectrum is that of independent particles, without local fields or spin–orbit coupling. The free electrons' damping isn't calculated, but taken as 0.1 eV. The transitions between bands are smeared by 0.1 eV, and their lifetimes, which would smooth peaks and dips, are left out.", "A reflectance is a flat surface's at normal incidence, and the colour is that of its mirror reflection in daylight. They and ε are means over polarisations. The film is free-standing and has that mean ε, and the sunlight is AM1.5G. The sphere is far smaller than the wavelength, and a value for a range is a mean over photon energy.", "r²SCAN puts the filled d bands of Ag too high, so any transitions from them begin too low, in a true metal by some tenths of an eV.", "The lowest plasmon is taken as the first energy at which ε₁ rises through zero with an ε₂ under 2, or under 5 if that zero is sharp. The strongest peak of energy loss can lie far higher. Over 8 eV ε₁ often grazes zero, so the plasmon can be many eV wide, and another zero could have counted. Its energy hasn't been tested against measurement."], "structure": {"cell": {"a": 4.062, "c": 8.164}, "sites": [["Ag", "1a", 0, 0, 0], ["Ag", "4i", 0, 0.5, 0.2453], ["Zn", "1c", 0.5, 0.5, 0], ["Sb", "1b", 0, 0, 0.5]], "relaxed_in": "r²SCAN", "starting_structure": "a calculated one from the Alexandria database"}, "values": {"unscreened_plasma_energy_of_free_electrons_eV": 6.97, "least_unscreened_plasma_energy_over_polarisations_eV": 6.84, "polarisation_of_plasmon_and_onset": "none, as they are those of the mean ε", "lowest_plasmon_eV": 8.51, "interband_onset_eV": null, "reflectance_percent": {"450 nm": 65, "550 nm": 75, "633 nm": 80, "650 nm": 81}, "permittivity_at_633_nm": {"ε1": -16, "ε2": 9.2}, "interband_ε2": {"0.5 eV": 81, "0.75 eV": 48, "1 eV": 37, "1.25 eV": 28, "1.5 eV": 17, "2 eV": 8.6, "3 eV": 6.0, "5 eV": 4.4}, "plasmonic_quality_−ε1/ε2_at_633_nm": 1.8, "colour_CIELAB": {"L*": 89, "a*": 2, "b*": 7, "C*": 7}, "sunlight_absorbed_by_an_opaque_piece_percent": 21, "daylight_through_a_10_nm_film_percent": 36, "width_of_hyperbolic_range_eV": 0.0, "absorption_of_a_small_sphere_in_water_um2_per_um3": {"400 to 700 nm": 22, "700 to 1350 nm": 2.2}, "mean_interband_ε2_from_800_to_2500_nm": 39}, "ground_state": {"method": "r²SCAN", "program": "dft", "energy_above_hull_meV_per_atom": 118, "magnetic_order": "none"}, "notes_on_the_results": {"notes": ["The free electrons' plasma energy is 6.97 eV (6.8 across c and 7.2 along c). With the transitions between bands, the lowest plasmon lies at 8.51 eV, where the mean ε₁ rises through zero and ε₂, with the free electrons' part, is 1.9.", "Up to 8 eV, the mean ε₂ of the transitions between bands has a local peak of 4.7 at 4.7 eV. It is already over 1 at 0.3 eV, the lowest energy that is looked at, so no onset is given. A clear window, in which it stays under 1 just above the plasmon, is looked for only where the plasmon lies under 5 eV.", "At 633 nm, depending on the polarisation, it reflects 78% across c and 83% along c, a contrast of 4 points by the unrounded values.", "Between 0.5 and 5 eV, a small sphere of it in water absorbs with its most prominent peak at 3.68 eV, where its cross-section for each volume is 103 μm² per μm³ and ε is −3.0 + 3.7i. The sphere's plasmon needs ε₁ near −3.5 and a small ε₂."]}, "run_times": {"this_property": ["r²SCAN single point with independent-particle optics (7 atoms, 432 k-points, 103 bands, k·p interpolation between the k-points): 88 s on 4 vCPUs (Intel Xeon)."]}}